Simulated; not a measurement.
{"formula": "TlCo3O6", "space_group": "C2/m", "property": "effective masses", "method": {"name": "r²SCAN+U without spin–orbit coupling or phonons, as the bare bands' conductivity masses, averaged over each edge's carriers at 300 K", "program": "The DFT code and BoltzTraP2 26.3.1"}, "notes": ["A carrier's mass is the harmonic mean over directions.", "The distance to the next band is the least at one k-point, among the states within 0.1 eV of the edge.", "Coordinates of k are in the reciprocal axes of the conventional cell.", "The remaining notes are on the crystal's structure and ground state.", "In a compound of low-spin Fe, Co or Ni without moments, the gap in r²SCAN+U can be too wide as well as too narrow."], "caution": "Some of these results are doubtful; see the notes after them.", "values": {"electron_mass_mₑ": 1.0, "electron_masses_by_direction_mₑ": {"at 2° from [10−1]": 0.58, "at 12° from [101]": 1.4, "along b": 2.2}, "electron_density_of_states_mass_mₑ": 1.9, "effective_density_of_conduction_states_at_300_K_per_cm3": 6.7e+19, "conduction_bottom_at": "near k = (0.26, 1, 0.26)", "distance_to_the_next_conduction_band_eV": 1.46, "hole_mass_mₑ": 3.1, "hole_masses_by_direction_mₑ": {"at 6° from the normal to the ab plane": 2.3, "at 6° from a": 3.4, "along b": 4.2}, "hole_density_of_states_mass_mₑ": 9.4, "effective_density_of_valence_states_at_300_K_per_cm3": 7.2e+20, "valence_top_at": "near k = (0.26, 0.38, 0.4)", "distance_to_the_next_valence_band_eV": 0.15}, "structure": {"cell": {"a": 4.865, "b": 8.405, "c": 5.675, "beta": 107.53}, "sites": [["Tl", "2a", 0, 0, 0], ["Co", "2d", 0, 0.5, 0.5], ["Co", "4h", 0, 0.1662, 0.5], ["O", "4i", 0.2221, 0, 0.6849], ["O", "8j", 0.2369, 0.3384, 0.6851]], "relaxed_in": "r²SCAN+U (U = 2.3 eV on Co)", "starting_structure": "a calculated one, made by putting other elements into a structure from the Materials Project or the Crystallography Open Database and relaxing it with the learned potential PET-OMat"}, "ground_state": {"method": "r²SCAN+U", "program": "dft", "energy_above_hull_meV_per_atom": 44, "magnetic_order": "none"}, "notes_on_the_results": {"notes": ["The gap of these bands, 1.43 eV, is well under HSE06's with spin–orbit coupling, 2.48, but HSE06 can overstate the gaps of such compounds, so either may be the nearer."], "on_the_method": {"known_error": "We have no test on bands as narrow as its holes', whose masses depend strongly on the functional and the U, and whose real carriers often hop as small polarons."}}, "run_times": {"this_property": ["r²SCAN+U single point with band energies, 5 runs (10 atoms, 360 k-points): from 9 s (bands at 144 k-points) to 16 s (bands at 320 k-points) on 16 vCPUs (Intel Xeon), summing to 59 s.", "r²SCAN+U single point with band energies (10 atoms, 360 k-points, bands at 2 k-points): 13 s on 4 vCPUs (Intel Xeon).", "BoltzTraP2, band interpolation and Boltzmann transport (10 atoms, 5 bands, 647 irreducible k-points): 12 s on 4 vCPUs (Intel Xeon).", "Together these used 17 vCPU-minutes."]}}